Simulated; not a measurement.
{"series": "Ions by the loss of X from Rh(OAc)2X, in the gas", "what_changes": "the ligand X", "about": "These values are gathered from the members' own records, and the series may have further members that aren't given here. A pair of members is compared in the methods that have both. The methods disagree on it if two put it in opposite orders, each by more than any stated margin, and it's otherwise too close to tell if one is within that margin. Signs are counted likewise. A percentage is null where the mean size is within the margin. Agreement between methods doesn't show that they're right.", "quantities": [{"quantity": "the threshold at 0 K of dissociative attachment, with the electron on what is lost, in eV", "methods_and_checks": ["A threshold is the least energy that an electron has to bring for the parts at rest, with no barrier or resonance calculated, and a negative one means that the step gives out energy. Single points in PySCF, in a triple-zeta basis with diffuse functions (quadruple zeta for CCSD(T)), on ωB97X-D3(BJ) structures, with a shared spin–orbit shift and, unless the value is vertical, zero-point energy. A member may never have been made. Each ion has the lowest form that any start reached. Other isomers weren't searched for, and may lie lower. Thresholds of attachment aren't checked against measurements."], "members": [{"member": "e⁻ + RhH(OAc)2 → Rh(OAc)2 + H⁻ (X = H)", "ωB97M-V": 1.73, "PBE0-D3(BJ)": 1.88, "r²SCAN-D4": 2.01, "B2GP-PLYP-D3(BJ)": 2.06}, {"member": "e⁻ + Rh(NH2)(OAc)2 → Rh(OAc)2 + NH2⁻ (X = NH2, amido)", "ωB97M-V": 1.06, "PBE0-D3(BJ)": 1.27, "r²SCAN-D4": 1.54, "B2GP-PLYP-D3(BJ)": 1.34}, {"member": "e⁻ + Rh(OAc)3 → Rh(OAc)2 + OAc⁻ (X = OAc, acetato)", "ωB97M-V": -0.22, "PBE0-D3(BJ)": -0.16, "r²SCAN-D4": 0.19, "B2GP-PLYP-D3(BJ)": -0.13}], "agreement": {"margin": 0.05, "all methods": {"on_each_member's_sign": {"agree": 2, "disagree": 1}, "on_each_pair's_order": {"agree": 3, "disagree": 0}}, "PBE0-D3(BJ) against ωB97M-V": {"on_each_member's_sign": {"agree": 3, "disagree": 0}, "on_each_pair's_order": {"agree": 3, "disagree": 0}, "mean_difference": 0.14, "mean_absolute_difference_as_percent_of_the_mean_size": 14.0, "mean_absolute_difference_in_changes_between_members_as_percent_of_their_mean_size": 7.7}, "r²SCAN-D4 against ωB97M-V": {"on_each_member's_sign": {"agree": 2, "disagree": 1}, "on_each_pair's_order": {"agree": 3, "disagree": 0}, "mean_difference": 0.39, "mean_absolute_difference_as_percent_of_the_mean_size": 38.9, "mean_absolute_difference_in_changes_between_members_as_percent_of_their_mean_size": 10.3}, "B2GP-PLYP-D3(BJ) against ωB97M-V": {"on_each_member's_sign": {"agree": 3, "disagree": 0}, "on_each_pair's_order": {"agree": 3, "disagree": 0}, "mean_difference": 0.233, "mean_absolute_difference_as_percent_of_the_mean_size": 23.3, "mean_absolute_difference_in_changes_between_members_as_percent_of_their_mean_size": 12.3}}}, {"quantity": "the threshold at 0 K of dissociative ionisation, in eV", "methods_and_checks": ["A threshold is the least energy that an electron has to bring for the parts at rest, with no barrier or resonance calculated, and a negative one means that the step gives out energy. Single points in PySCF, in a triple-zeta basis with diffuse functions (quadruple zeta for CCSD(T)), on ωB97X-D3(BJ) structures, with a shared spin–orbit shift and, unless the value is vertical, zero-point energy. A member may never have been made. Each ion has the lowest form that any start reached. Other isomers weren't searched for, and may lie lower. The check that follows covers only the members that are marked as within it. On 16 measured thresholds of dissociative ionisation (of halomethanes, three hydrides and three carbonyls), ωB97M-V is off by a mean of 0.25 eV (2.1%), which passes the limit of 3% that was set beforehand, as do its trends."], "members": [{"member": "e⁻ + RhH(OAc)2 → Rh(OAc)2⁺ + H + 2 e⁻ (X = H)", "note": "The methods disagree on the spin of Rh(OAc)2⁺: the triplet is lower in PBE0-D3(BJ) and r²SCAN-D4, by up to 0.13 eV. The relaxed Rh(OAc)2⁺ is taken as the singlet in every method.", "ωB97M-V": 11.16, "PBE0-D3(BJ)": 10.99, "r²SCAN-D4": 10.98, "B2GP-PLYP-D3(BJ)": 11.09}, {"member": "e⁻ + Rh(NH2)(OAc)2 → Rh(OAc)2⁺ + NH2 + 2 e⁻ (X = NH2, amido)", "note": "The methods disagree on the spin of Rh(OAc)2⁺: the triplet is lower in PBE0-D3(BJ) and r²SCAN-D4, by up to 0.13 eV. The relaxed Rh(OAc)2⁺ is taken as the singlet in every method.", "ωB97M-V": 10.4, "PBE0-D3(BJ)": 10.34, "r²SCAN-D4": 10.36, "B2GP-PLYP-D3(BJ)": 10.51}, {"member": "e⁻ + Rh(OAc)3 → Rh(OAc)2⁺ + OAc + 2 e⁻ (X = OAc, acetato)", "note": "The methods disagree on the spin of Rh(OAc)2⁺: the triplet is lower in PBE0-D3(BJ) and r²SCAN-D4, by up to 0.13 eV. The relaxed Rh(OAc)2⁺ is taken as the singlet in every method.", "ωB97M-V": 11.67, "PBE0-D3(BJ)": 11.38, "r²SCAN-D4": 11.35, "B2GP-PLYP-D3(BJ)": 11.55}], "agreement": {"margin": 0.05, "all methods": {"on_each_member's_sign": {"agree": 3, "disagree": 0}, "on_each_pair's_order": {"agree": 3, "disagree": 0}}, "PBE0-D3(BJ) against ωB97M-V": {"on_each_member's_sign": {"agree": 3, "disagree": 0}, "on_each_pair's_order": {"agree": 3, "disagree": 0}, "mean_difference": -0.173, "mean_absolute_difference_as_percent_of_the_mean_size": 1.6, "mean_absolute_difference_in_changes_between_members_as_percent_of_their_mean_size": 18.1}, "r²SCAN-D4 against ωB97M-V": {"on_each_member's_sign": {"agree": 3, "disagree": 0}, "on_each_pair's_order": {"agree": 3, "disagree": 0}, "mean_difference": -0.18, "mean_absolute_difference_as_percent_of_the_mean_size": 1.6, "mean_absolute_difference_in_changes_between_members_as_percent_of_their_mean_size": 22.0}, "B2GP-PLYP-D3(BJ) against ωB97M-V": {"on_each_member's_sign": {"agree": 3, "disagree": 0}, "on_each_pair's_order": {"agree": 3, "disagree": 0}, "mean_difference": -0.0267, "mean_absolute_difference_as_percent_of_the_mean_size": 0.9, "mean_absolute_difference_in_changes_between_members_as_percent_of_their_mean_size": 18.1}}}, {"quantity": "the threshold at 0 K of dissociative attachment, with the electron on what remains, in eV", "methods_and_checks": ["A threshold is the least energy that an electron has to bring for the parts at rest, with no barrier or resonance calculated, and a negative one means that the step gives out energy. Single points in PySCF, in a triple-zeta basis with diffuse functions (quadruple zeta for CCSD(T)), on ωB97X-D3(BJ) structures, with a shared spin–orbit shift and, unless the value is vertical, zero-point energy. A member may never have been made. Each ion has the lowest form that any start reached. Other isomers weren't searched for, and may lie lower. Thresholds of attachment aren't checked against measurements."], "members": [{"member": "e⁻ + RhH(OAc)2 → Rh(OAc)2⁻ + H (X = H)", "ωB97M-V": 0.8, "PBE0-D3(BJ)": 0.96, "r²SCAN-D4": 1.2, "B2GP-PLYP-D3(BJ)": 0.83}, {"member": "e⁻ + Rh(NH2)(OAc)2 → Rh(OAc)2⁻ + NH2 (X = NH2, amido)", "ωB97M-V": 0.04, "PBE0-D3(BJ)": 0.31, "r²SCAN-D4": 0.58, "B2GP-PLYP-D3(BJ)": 0.25}, {"member": "e⁻ + Rh(OAc)3 → Rh(OAc)2⁻ + OAc (X = OAc, acetato)", "ωB97M-V": 1.31, "PBE0-D3(BJ)": 1.35, "r²SCAN-D4": 1.57, "B2GP-PLYP-D3(BJ)": 1.29}], "agreement": {"margin": 0.05, "all methods": {"on_each_member's_sign": {"agree": 2, "disagree": 0, "too_close_to_tell": 1}, "on_each_pair's_order": {"agree": 3, "disagree": 0}}, "PBE0-D3(BJ) against ωB97M-V": {"on_each_member's_sign": {"agree": 2, "disagree": 0, "too_close_to_tell": 1}, "on_each_pair's_order": {"agree": 3, "disagree": 0}, "mean_difference": 0.157, "mean_absolute_difference_as_percent_of_the_mean_size": 21.9, "mean_absolute_difference_in_changes_between_members_as_percent_of_their_mean_size": 18.1}, "r²SCAN-D4 against ωB97M-V": {"on_each_member's_sign": {"agree": 2, "disagree": 0, "too_close_to_tell": 1}, "on_each_pair's_order": {"agree": 3, "disagree": 0}, "mean_difference": 0.4, "mean_absolute_difference_as_percent_of_the_mean_size": 55.8, "mean_absolute_difference_in_changes_between_members_as_percent_of_their_mean_size": 22.0}, "B2GP-PLYP-D3(BJ) against ωB97M-V": {"on_each_member's_sign": {"agree": 2, "disagree": 0, "too_close_to_tell": 1}, "on_each_pair's_order": {"agree": 3, "disagree": 0}, "mean_difference": 0.0733, "mean_absolute_difference_as_percent_of_the_mean_size": 12.1, "mean_absolute_difference_in_changes_between_members_as_percent_of_their_mean_size": 18.1}}}]}